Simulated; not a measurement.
{"formula": "Sr6CdSn(BO3)6", "space_group": "R-3", "property": "band gap", "method": {"name": "HSE06, without phonons or spin–orbit coupling, but for the values that name the coupling", "program": "dft"}, "notes": ["The change that spin–orbit coupling makes to the gap is from HSE06 made self-consistent with it.", "Coordinates of k are in the reciprocal axes of the conventional cell."], "structure": {"cell": {"a": 12.254, "c": 9.199}, "sites": [["Sr", "18f", 0.0324, 0.4661, 0.3078], ["Cd", "3a", 0, 0, 0], ["Sn", "3b", 0, 0, 0.5], ["B", "18f", 0.0573, 0.1916, 0.2392], ["O", "18f", 0.0105, 0.264, 0.1868], ["O", "18f", 0.0285, 0.8677, 0.1591], ["O", "18f", 0.0371, 0.1591, 0.3874]], "relaxed_in": "r²SCAN", "starting_structure": "a calculated one from the Materials Cloud three-dimensional crystals database, as copied in the data set Massive Atomic Diversity"}, "values": {"band_gap_eV": 5.58, "gap_type": "indirect", "valence_top_at": "zone-boundary point k = (0, 1, 0.5)", "conduction_bottom_at": "Γ", "least_direct_gap_eV": 5.7, "least_direct_gap_at": "Γ", "band_gap_with_spin_orbit_eV": 5.58, "least_direct_gap_with_spin_orbit_eV": 5.7}, "ground_state": {"method": "r²SCAN", "program": "dft", "energy_above_hull_meV_per_atom": 0, "band_gap_eV": 4.45, "band_gap_with_spin_orbit_eV": 4.45, "magnetic_order": "none"}, "notes_on_the_results": {"on_the_method": {"known_error": "In our tests on crystals other than halides to which it gave 4 to 6 eV, HSE06 missed 14 measured band gaps by 0.4 eV on average, nearly always too narrow, and 28 edges of absorption by as much, either way."}}, "run_times": {"this_property": ["HSE06 single point with band energies, 2 runs (32 atoms, 3×3×3 k-mesh): 47 s (bands at 1 k-point) and 54 s (bands at 3 k-points) on 16 vCPUs (AMD EPYC).", "HSE06+SOC single point with band energies (32 atoms, 3×3×3 k-mesh, bands at 1 k-point): 4.1 min on 16 vCPUs (AMD EPYC).", "Together these used 93 vCPU-minutes."]}}